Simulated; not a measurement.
{"formula": "Ba2YFeO5", "space_group": "Cmc2_1", "property": "Bader charges", "method": {"name": "r²SCAN+U (U = 2.5 eV on Fe), with Bader's analysis of the density", "program": "our DFT code", "known_error": "In our tests on over 100 crystals, our DFT code's and VASP's mean charges of an element differed by 0.01 e in the median, and by about 0.3 e at most, in perchlorates, where our DFT code's match a calculation with all the electrons."}, "notes": ["Sites are numbered by element in the order of the structure's list, and are given only where an element's atoms differ by 0.05 e or more.", "A Bader charge is not an oxidation state: in a salt it's usually smaller, and in an alloy it also counts how the atoms share the space.", "Our own script averages the atoms' charges, and gives any maximum of the density on a bond between two like atoms of a non-metal or metalloid to those atoms.", "The remaining notes are on the crystal's structure and ground state.", "In our tests on oxides, the gap in r²SCAN with a U missed measured ones by 0.5 eV on average, and was about as often too wide as too narrow.", "r²SCAN+U can choose the wrong magnetic order, or give one to a crystal that really has none."], "caution": "The crystal's structure or ground state is in some doubt; see the notes after the results.", "structure": {"cell": {"a": 3.527, "b": 14.986, "c": 11.297}, "sites": [["Ba", "4a", 0, 0.1068, 0], ["Ba", "4a", 0, 0.1372, 0.3504], ["Y", "4a", 0, 0.2043, 0.6448], ["Fe", "4a", 0, 0.4525, 0.2395], ["O", "4a", 0, 0.0407, 0.6681], ["O", "4a", 0, 0.2895, 0.0196], ["O", "4a", 0, 0.327, 0.277], ["O", "4a", 0, 0.3463, 0.6701], ["O", "4a", 0, 0.4956, 0.8864]], "relaxed_in": "r²SCAN+U (U = 2.5 eV on Fe)", "starting_structure": "a calculated one from the Alexandria database"}, "values": {"mean_charges_e": {"Ba": 1.55, "Y": 2.15, "Fe": 1.72, "O": -1.39}, "charges_of_unlike_sites_e": {"O1": -1.35, "O2": -1.46, "O3": -1.39, "O4": -1.44, "O5": -1.33}, "mean_basin_volumes_Å3": {"Ba": 23.4, "Y": 12.8, "Fe": 9.8, "O": 16.0}}, "ground_state": {"method": "r²SCAN+U", "program": "our DFT code", "energy_above_hull_meV_per_atom": 74, "magnetic_order": "antiferromagnetic"}, "notes_on_the_results": {"notes": ["The remaining notes are on the crystal's structure and ground state.", "The crystal lies 74 meV per atom above another structure of this formula, one from the Materials Project in space group P2_1/c."]}, "run_times": {"this_property": ["Our DFT code, r²SCAN+U single point with Bader charges (36 atoms, 72 k-points, spin-polarised): 2.2 min on 16 vCPUs (AMD EPYC)."]}}